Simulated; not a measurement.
{"formula": "La5Si2As", "space_group": "I4/mcm", "property": "Bader charges", "method": {"name": "r²SCAN, with Bader's analysis of the density", "program": "our DFT code", "known_error": "In our tests on over 100 crystals, our DFT code's and VASP's mean charges of an element differed by 0.01 e in the median, and by about 0.3 e at most, in perchlorates, where our DFT code's match a calculation with all the electrons."}, "notes": ["Sites are numbered by element in the order of the structure's list, and are given only where an element's atoms differ by 0.05 e or more.", "A Bader charge is not an oxidation state: in a salt it's usually smaller, and in an alloy it also counts how the atoms share the space.", "Our own script averages the atoms' charges, and gives any maximum of the density on a bond between two like atoms of a non-metal or metalloid to those atoms.", "Electrons between the atoms, as in an electride, count as an atom's unless the density has a maximum there.", "The remaining notes are on the crystal's structure and ground state.", "r²SCAN can give a metal moments that are too large, or that the real one lacks, and can choose the wrong order."], "values": {"mean_charges_e": {"La": 1.02, "Si": -1.63, "As": -1.83}, "charges_of_unlike_sites_e": {"La1": 0.98, "La2": 1.03}, "mean_basin_volumes_Å3": {"La": 26.9, "Si": 28.7, "As": 34.2}}, "structure": {"cell": {"a": 8.011, "c": 14.096}, "sites": [["La", "4c", 0, 0, 0], ["La", "16l", 0.1754, 0.6754, 0.1454], ["Si", "8h", 0.3874, 0.8874, 0], ["As", "4a", 0, 0, 0.25]], "relaxed_in": "r²SCAN", "starting_structure": "a calculated one from the Alexandria database"}, "ground_state": {"method": "r²SCAN", "program": "our DFT code", "energy_above_hull_meV_per_atom": 43, "magnetic_order": "ferromagnetic"}, "run_times": {"this_property": ["Our DFT code, r²SCAN single point with Bader charges, 2 runs (16 atoms, 200 k-points, spin-polarised): 40 s to 2.0 min each on 16 vCPUs."]}}